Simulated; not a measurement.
{"formula": "CuMnS2", "space_group": "Pmma", "property": "band gap", "method": {"name": "HSE06, without phonons or spin–orbit coupling", "program": "dft", "known_error": "In our tests HSE06 and r²SCAN disagreed on which magnets are half-metals, as on Co₂MnSi and Co₂FeSi, and we have no test of one spin's gap against measurement."}, "notes": ["HSE06 exaggerates a metal's splitting of the spins, and can make a half-metal of one that really has no such gap, or no moments.", "The calculation keeps the crystal's symmetry, so it could miss a gap that needs orbitals or charges to order, or atoms to pair.", "The remaining notes are on the crystal's structure and ground state.", "Another structure of this formula, one from OQMD in space group I-42d, lies 27 meV per atom below the crystal.", "Without a U, r²SCAN can turn an insulating sulfide or selenide with moments into a metal, as r²SCAN did GaV₄S₈ in our tests, though most such metals had no gap in HSE06 either.", "r²SCAN can give a metal moments that are too large, or that the real one lacks, and can choose the wrong order."], "caution": "The crystal's structure or ground state is in some doubt; see the notes after the results.", "structure": {"cell": {"a": 6.129, "b": 3.623, "c": 6.255}, "sites": [["Cu", "2e", 0.25, 0, 0.4931], ["Mn", "2b", 0, 0.5, 0], ["S", "2e", 0.25, 0, 0.8409], ["S", "2f", 0.25, 0.5, 0.2936]], "relaxed_in": "r²SCAN", "starting_structure": "a calculated one from the Alexandria database"}, "values": {"band_gap_eV": 0.0, "gap_of_one_spin_eV": 1.38}, "ground_state": {"method": "r²SCAN", "program": "dft", "energy_above_hull_meV_per_atom": 41, "band_gap_eV": 0.0, "magnetic_order": "ferromagnetic", "kind_of_order_is_decided_in_this_method": false}, "notes_on_the_results": {"notes": ["It is a half-metal in HSE06: the minority spin has a gap of 1.38 eV, with the Fermi level about 0.2 eV above the gap's lower edge.", "In r²SCAN it isn't a half-metal.", "The remaining notes are on the crystal's structure and ground state.", "The magnetic order is undecided, since the lowest states are too close to rank with confidence."]}, "run_times": {"this_property": ["HSE06 single point with band energies, 2 runs (8 atoms, 108 k-points, bands at 13 k-points, spin-polarised): 66 s to 1.7 min each on 16 vCPUs (Intel Xeon).", "PBEsol+U single point, 2 runs (8 atoms, 16 k-points, spin-polarised): 6 s each on 4 vCPUs (Intel Xeon).", "PBEsol+U search for the lowest filling of the orbitals (8 atoms, 16 k-points, spin-polarised, light settings): 7 s on 4 vCPUs (Intel Xeon).", "Together these used 46 vCPU-minutes."]}}